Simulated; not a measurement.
{"formula": "NbRuSn", "space_group": "P-62m", "property": "electric field gradients and quadrupole couplings", "method": {"name": "r²SCAN", "program": "dft", "known_error": "In our tests on 74 crystals, 83 quadrupole couplings of various elements lay typically 10% from the measured ones, and within 25% four times in five, though small ones can be far off."}, "notes": ["The gradients are for atoms at rest. Vzz is the tensor's principal value of largest size. A coupling is the size of eQVzz/h, for the isotope's tabulated quadrupole moment Q (Stone, IAEA, INDC(NDS)-0833, 2021). A site's number counts its element's sites in the structure's order.", "Spin–orbit coupling is left out, which can move the gradients at and beside Sn. In our tests it moved some heavy elements' by next to nothing, and Bi's in Bi₂Se₃ by over half."], "caution": "Some of these results are doubtful; see the notes after them.", "values": {"sites": {"Nb": {"Vzz_1e21_V_per_m2": 6.28, "asymmetry": 0.85, "Vzz_axis": "at right angles to c (towards a neighbouring Ru)", "isotope": "93Nb", "quadrupole_coupling_size_MHz": 48.6, "highest_NQR_line_MHz": 7.6}, "Ru1": {"Vzz_1e21_V_per_m2": 4.64, "asymmetry": 0.0, "isotope": "101Ru", "quadrupole_coupling_size_MHz": 51.6, "highest_NQR_line_MHz": 15.5}, "Ru2": {"Vzz_1e21_V_per_m2": 5.79, "asymmetry": 0.0, "isotope": "101Ru", "quadrupole_coupling_size_MHz": 64.4, "highest_NQR_line_MHz": 19.3}, "Sn": {"Vzz_1e21_V_per_m2": 14.3, "asymmetry": 0.2}}}, "structure": {"cell": {"a": 7.621, "c": 3.084}, "sites": [["Nb", "3f", 0.3722, 0, 0], ["Ru", "1a", 0, 0, 0], ["Ru", "2d", "1/3", "2/3", 0.5], ["Sn", "3g", 0.708, 0, 0.5]], "relaxed_in": "r²SCAN", "starting_structure": "a calculated one from the Alexandria database"}, "ground_state": {"method": "r²SCAN", "program": "dft", "energy_above_hull_meV_per_atom": 101, "magnetic_order": "none"}, "notes_on_the_results": {"notes": ["By Löwdin's projections, Nb's d orbitals hold 4.26 electrons, and dxy + dx²−y² − (dxz + dyz)/2 − dz² is +0.14, with z along the axis of Vzz. These counts move charge from anions to cations, so they compare only between sites with like neighbours, and to about 0.03 electron. A positive imbalance makes Vzz more positive, but uneven p orbitals, which aren't counted, often outweigh it.", "At Ru1, Ru2 and Sn, a coarser mesh of k-points may change the gradient by up to a quarter, or by 0.04 × 10²¹ V/m² where it is small.", "Where the asymmetry is near 1, Vzz's sign and axis say little."]}, "run_times": {"this_property": ["r²SCAN single point with electric field gradients (9 atoms, 3,146 k-points): 27 s on 16 vCPUs (Intel Xeon).", "r²SCAN single point with electric field gradients (9 atoms, 1,701 k-points): 79 s on 4 vCPUs (Intel Xeon).", "r²SCAN single point (9 atoms, 784 k-points): 65 s on 4 vCPUs (Intel Xeon).", "Together these used 17 vCPU-minutes."]}}